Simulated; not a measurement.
{"formula": "BaCa4Mg2", "space_group": "Cmmm", "property": "magnetic ground state among collinear orders", "method": {"name": "r²SCAN", "program": "dft", "known_error": "On metals with no moment on V to Ni or in an f shell in our tests, it told rightly whether a magnet has a net moment or is an antiferromagnet in 4 of 7, gave moments to 7 of 18 that have no magnetic order, and made weak magnets' moments several times too large. Its competing phases and elements may have used any of our builds. Put on one zero, their energies agreed within 0.13 meV per atom in nine of ten, but about one magnetic run in fifty ended in another state."}, "notes": ["The moments are spins alone, and a site's is that within a sphere whose radius is about 0.4 of its atom's shortest bond.", "A label such as Ca1 counts that element's sites, in the structure's order.", "The polarisation is averaged over about 0.1 eV."], "caution": "Some of these results are doubtful; see the notes after them.", "values": {"magnetic_order": "ferromagnetic", "kind_of_order_is_decided_in_this_method": false, "net_moment_μB_per_formula_unit": 0.87, "magnetisation_T": 0.034, "site_moments_μB": {"Ba": 0.09, "Ca1": 0.03, "Ca2": 0.04}, "spin_polarisation_at_fermi_level_percent": 7, "list_of_orders": [{"order": "parallel spins", "energy_meV_per_magnetic_atom": 0}, {"order": "no moments", "energy_meV_per_magnetic_atom": 15.6}]}, "structure": {"cell": {"a": 5.309, "b": 20.738, "c": 5.359}, "sites": [["Ba", "2a", 0, 0, 0], ["Ca", "4i", 0, 0.322, 0], ["Ca", "4j", 0, 0.1796, 0.5], ["Mg", "4j", 0, 0.4277, 0.5]], "relaxed_in": "r²SCAN", "starting_structure": "a calculated one from the Alexandria database"}, "ground_state": {"method": "r²SCAN", "program": "dft", "energy_above_hull_meV_per_atom": 94}, "notes_on_the_results": {"notes": ["By their coarse meshes of k-points, the list's energies can be several meV off.", "The magnetic order is undecided, since no order with opposed spins was tried. The values are for parallel spins. DFT often gives a metal weak moments that the real one lacks, so this one's may not be real.", "This is the lowest state found from two collinear starts. The list's distances and energies, per Ba, are from rougher runs with fewer k-points, on the structure relaxed from parallel spins. With the two compared states relaxed and with the full k-points, the best other state lies 4.4 meV per Ba higher. Most of the moment lies outside the spheres of the atoms that count as magnetic, so these energies aren't couplings between those atoms' spins."]}}